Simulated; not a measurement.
{"formula": "ZnAlBS4", "space_group": "I-4", "property": "lattice thermal conductivity", "of": {"temperature_K": 300}, "method": {"name": "the phonons' Boltzmann equation with three-phonon, four-phonon and isotope scattering, and wave-like tunnelling between branches, on forces from r²SCAN", "program": "The DFT code, phono3py 4.13 and FourPhonon 1.3, with our own scripts for the force constants", "known_error": "In our test of r²SCAN near 300 K on 44 crystals that are bonded in three dimensions, it lay typically 13% above single crystals' measured values and 50% above polycrystals', and one in ten was off by a factor of 2."}, "notes": ["The conductivity is a mean over directions, for the perfect lattice as it is at 0 K, whether or not that survives to this temperature.", "The force constants were fitted to the forces in 206 randomly displaced supercells, with Born charges found by perturbation theory with r²SCAN.", "The strongest bonds set the cubic forces' share, which says little of a loosely held atom.", "The carriers' medians are weighted by the heat that each mode carries, and that of the free path needn't be the product of the other two. These medians follow whichever modes still carry the heat, so more scattering can raise them.", "Branches are counted from the lowest at each wavevector.", "The phonons' mesh has 1,694 wavevectors, and a listed mode's share of the heat is that of all its equivalent wavevectors together. The modes nearest Γ also stand for the longer waves that the mesh misses, so their shares, and those of the lowest frequencies, depend on the mesh.", "Tunnelling between branches is in the conductivity, and is left out of the shares of the heat and of the medians.", "The grains' walls are taken to scatter every phonon. The values by axis within one grain include tunnelling.", "The crystal is taken as perfectly ordered, and any mixing of its elements on one kind of site, as in a solid solution, would usually lower the conductivity, and greatly if their masses differ widely.", "Wavevectors q are in the reciprocal axes of the conventional cell.", "The remaining notes are on the crystal's structure and ground state.", "The gap in r²SCAN is typically 20 to 30% too narrow, by our tests."], "values": {"conductivity_W_per_m_K": 14, "conductivity_by_axis_W_per_m_K": {"a": 13, "b": 13, "c": 16}, "isotopically_pure_conductivity_W_per_m_K": 15, "conductivity_in_100_nm_grains_W_per_m_K": 5.4, "conductivity_by_axis_within_one_100_nm_grain_W_per_m_K": {"a": 5.0, "b": 5.0, "c": 6.1}, "frequency_below_which_heat_is_carried_in_100_nm_grains_cm-1": {"50%": 74, "90%": 152}, "percent_of_heat_by_the_lowest_three_branches_in_100_nm_grains": 86, "lattice_thermal_diffusivity_mm2_per_s": 8.0, "isochoric_heat_capacity_MJ_per_m3_K": 1.78, "heat_carriers": {"median_free_path_nm": 200, "median_speed_km_per_s": 3.5, "median_lifetime_ps": 55, "percent_of_heat_capacity_that_carries_half_the_heat": 0.46}, "frequency_below_which_heat_is_carried_cm-1": {"50%": 48, "90%": 93}, "percent_of_heat_by_frequency_cm-1": {"0 to 20": 3, "20 to 40": 37, "40 to 60": 23, "60 to 80": 18, "80 to 100": 12, "100 to 120": 2, "120 to 140": 1, "over 140": 5}, "percent_of_heat_by_branch": {"1": 41, "2": 30, "3": 24, "4": 1, "5": 1, "6": 2, "7 to 21": 3}, "modes_that_carry_the_most_heat": [{"branch": 3, "at": "q = (1/11, 0, 0)", "equivalent_wavevectors": 4, "frequency_cm-1": 34, "speed_km_per_s": 5.8, "lifetime_ps": 130, "percent_of_heat": 4.5}, {"branch": 2, "at": "q = (1/11, 0, 0)", "equivalent_wavevectors": 4, "frequency_cm-1": 24, "speed_km_per_s": 4.1, "lifetime_ps": 220, "percent_of_heat": 3.8}, {"branch": 3, "at": "q = (1/11, 0, 1/7)", "equivalent_wavevectors": 8, "frequency_cm-1": 51, "speed_km_per_s": 6.3, "lifetime_ps": 55, "percent_of_heat": 3.6}, {"branch": 1, "at": "q = (1/11, 0, 1/7)", "equivalent_wavevectors": 8, "frequency_cm-1": 21, "speed_km_per_s": 2.7, "lifetime_ps": 300, "percent_of_heat": 3.5}, {"branch": 3, "at": "q = (0, 0, 1/7)", "equivalent_wavevectors": 2, "frequency_cm-1": 31, "speed_km_per_s": 5.8, "lifetime_ps": 230, "percent_of_heat": 3.5}, {"branch": 2, "at": "q = (1/11, 0, 1/7)", "equivalent_wavevectors": 8, "frequency_cm-1": 31, "speed_km_per_s": 4.0, "lifetime_ps": 110, "percent_of_heat": 2.9}, {"branch": 1, "at": "q = (1/11, 1/11, 1/7)", "equivalent_wavevectors": 8, "frequency_cm-1": 28, "speed_km_per_s": 3.4, "lifetime_ps": 170, "percent_of_heat": 2.9}, {"branch": 1, "at": "q = (1/11, 0, 0)", "equivalent_wavevectors": 4, "frequency_cm-1": 20, "speed_km_per_s": 3.5, "lifetime_ps": 220, "percent_of_heat": 2.7}], "heat_capacity_weighted_anharmonic_linewidth_percent_of_frequency": 1.0, "cubic_forces_at_classical_thermal_displacements_percent_of_harmonic": 15, "four_phonon_percent_of_heat_carrying_phonons_scattering": 5, "tunnelling_percent_of_conductivity": 1}, "structure": {"cell": {"a": 5.352, "c": 9.155}, "sites": [["Zn", "2a", 0, 0, 0], ["Al", "2b", 0, 0, 0.5], ["B", "2c", 0, 0.5, 0.25], ["S", "8g", 0.213, 0.2765, 0.36]], "relaxed_in": "r²SCAN", "starting_structure": "a calculated one, made by putting other elements into a structure from the Materials Project or the Crystallography Open Database and relaxing it with the learned potential PET-OMat"}, "ground_state": {"method": "r²SCAN", "program": "dft", "energy_above_hull_meV_per_atom": 28, "magnetic_order": "none"}, "notes_on_the_results": {"notes": ["The conductivity would be 6% higher without four-phonon scattering, and 1% lower in the relaxation-time approximation.", "Our own correction for the longest sound waves, which phono3py's mesh samples poorly, gives 16% of the conductivity.", "By the fitted force constants, the lowest optical mode at Γ is 126 cm⁻¹, with 60% of its kinetic energy on S and 35% on Zn; and the lowest mode of the waves that double the cell, at q = (1/2, 0, 1/2), is 76 cm⁻¹, with 45% of its kinetic energy on Zn and 43% on S. A mode can be low because its atoms are heavy, so these shares needn't show which atom is held most loosely.", "A separate calculation of its harmonic spectrum, by frozen waves, found no imaginary mode at its own wavevectors."]}, "run_times": {"this_property": ["Drawing of randomly displaced supercells: 1 s on 4 vCPUs (AMD EPYC).", "r²SCAN single point, 208 runs: from 7 s (21 atoms, 12 k-points) to 26 s (35 atoms, 12 k-points) on 4 vCPUs, summing to 48 min.", "r²SCAN single point, 2 runs (35 atoms, 24 k-points): 9 to 12 s each on 16 vCPUs (AMD EPYC).", "r²SCAN DFPT permittivity and Born charges with their ground state (7 atoms, 75 k-points, further k-points of its own for the field's response): 15 s on 4 vCPUs (AMD EPYC).", "phono3py and FourPhonon, phonon Boltzmann transport with three-phonon scattering and randomly sampled four-phonon processes, after a fit of force constants to given forces (7 atoms, 1,694 three-phonon q-points): 5.1 min on 16 vCPUs (AMD EPYC).", "Together these used 4.6 vCPU-hours."]}}